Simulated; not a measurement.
{"title": "Ligand exchange on a hydrogen-ended face, on 4H-SiC(0001), with one H on each top Si atom: MoO₂Cl₂ binds at Si–H and loses Cl as HCl", "sort": "ligand exchange on a hydrogen-ended face", "process": "Steps of this sort occur in a precursor's half-cycle of atomic layer deposition. These molecules and this surface are one of many combinations that were calculated for comparison, and need not be a working process.", "equation": "Si–H* + MoO₂Cl₂ → Si–MoO₂Cl* + HCl", "notation": "A star marks what is bound to the surface.", "surface": "4H-SiC(0001), with one H on each top Si atom", "molecules": ["MoO₂Cl₂, dichlorodioxomolybdenum", "HCl, hydrogen chloride"], "series": [{"series": "on several surfaces: MoO₂Cl₂ binds at X–H and loses Cl as HCl", "what_changes": "the surface", "here": "4H-SiC(0001), with one H on each top Si atom"}], "method": {"slab": "The slab was cut from the bulk crystal, with 4 bilayers and an H-capped back. The lowest bilayer and its H are held. The cell has r²SCAN+rVV10's own lattice constants. It ends on a hexagonally stacked bilayer, which is one of this polytype's two sorts of terrace. For this record DFT relaxed all but the 36 held atoms of the slab's 120 (Si₄₈C₄₈H₂₄), in a periodic cell of 10.65 by 10.65 Å at 120° (0.98 nm²) that is 30 Å high.", "dft": "Plane-wave PAW DFT in our DFT code, with a cutoff of 540 eV (around which the plane waves fade out), the Γ point alone, Gaussian smearing of 0.01 eV and a dipole correction. Each gas is one molecule in a box, at the same cutoff. Structures were converged on r²SCAN+rVV10's own forces, to 0.03 eV/Å unless a doubt says otherwise, by our optimiser, in which a learned potential only chooses the next point. Each energy is then a single point with a search for lower electronic states, magnetic ones included. The values in HSE06-D3(BJ), rev-vdW-DF2, RPBE and ωB97M-V are such single points on r²SCAN+rVV10's structures, and not those methods' own minima or saddles. RPBE has no dispersion term, so can put a state that dispersion binds, as it does a large adsorbed molecule, far too high.", "search": "Paths were searched with the potential PET-MAD (PET-MAD-S 1.6, learned from r²SCAN without spin), with D3(BJ) added. From 2 choices of reacting atoms it relaxed 202 poses with the bonds half made, tried to climb from 25 of them to saddles, and drove the bonds from 20 other starts, and found 27 paths, repeats included. A second learned potential made 128 further searches for saddles and relaxed 200 poses of the adsorbed gas. 6 of the lowest paths were then tried in DFT. The record gives one that runs downhill from the gas if there is one, and otherwise the lowest, preferring those without side reactions. Each saddle has a negative curvature in DFT, and was followed down on both sides. A lower path, or another reaction altogether, may exist. Any barrier between the gas and the path's start wasn't searched for in DFT.", "clusters": "A value “on a cluster” is the slab's in ωB97M-V, plus the named method's less ωB97M-V's on C3H10Cl2MoO2Si, which is cut from each structure around the reacting atoms, with H on its 9 cut bonds. A gas is its own cluster. Those runs are our DFT code's, all-electron and scalar-relativistic, with the functionals in x2c-TZVPPall with added diffuse functions, and with no counterpoise correction. CCSD(T) is on restricted Hartree–Fock orbitals, with a frozen core and frozen natural orbitals, in x2c-TZVPPall, and MP2 adds the step to x2c-QZVPPall with diffuse functions, without extrapolating. Whatever the cluster leaves out, such as most of a molecule's binding by dispersion, stays the hybrid's.", "zero_point_terms": "They are harmonic, from the vibrations of 10 atoms at and around the reacting bonds, with all the others held. Each is for r²SCAN+rVV10's own states, and needn't suit a method whose value is between others.", "warnings": "The optimiser's points go through the program's interface for dynamics, which can warn of a trajectory's energy whenever the search jumps to an unrelated structure. A real change of electronic state at a given structure shows against its single point, and is then listed as a doubt."}, "known_errors": ["This sort of step hasn't been checked against measurements. Where 17 of our saddles' energies from the gas were set against experiments, mostly for small molecules on silicon and metals, r²SCAN+rVV10 was off by 0.38 eV on average (70% of their mean size), and too low in 16. On the same structures the error was 0.30 eV (55%) in rev-vdW-DF2, 0.28 eV (51%) in RPBE.", "In 97 random steps of this kind, searched with one potential, a second search with twice the tries found a path more than 0.1 eV lower, or one with no barrier, in 16, where barriers averaged 0.9 eV. Three slower ones hadn't ended, and neither search can find a mechanism that wasn't among its routes.", "On our structures, mostly of non-metals, VASP's single points repeated 133 of r²SCAN+rVV10's barriers to 0.008 eV on average (1% of their mean size), and 159 reaction energies to 0.012 eV (1%). A finer k-mesh moved such values by under 0.01 eV on average (under 1%), and by 0.17 eV at most.", "Energies are electronic ones, extrapolated to no smearing, with no zero-point, thermal or entropy terms and no spin–orbit coupling. They hold for this slab and coverage, and the slab's size wasn't varied for this case."], "doubts": ["Some of these results are doubtful; see the notes after them."], "reacting_bonds": {"site_and_mechanism": "at a SiH bonded to three C, with that group's own hydrogen", "bonds_to_form": ["H119–Cl124", "Mo121–Si95"], "bonds_to_break": ["Si95–H119"], "bonds_free_to_break_or_stay": ["Mo121–Cl124"]}, "outcome": "One saddle was found on the path. After that the atoms had to be dragged into the product's bonding, and fell out of it when they were let go, so the path's end is no minimum.", "values": [{"quantity": "barrier, for a part of the step", "definition": "The energy of the saddle less that of the path's start.", "eV": {"r²SCAN+rVV10": 1.08, "CCSD(T) on a cluster": 1.17, "HSE06-D3(BJ)": 0.99, "rev-vdW-DF2": 1.09, "RPBE": 1.75, "ωB97M-V": 1.16}, "agreement": "The slab's 4 methods with dispersion span 0.17 eV, or 16% of r²SCAN+rVV10's value.", "zero_point_term_to_add_eV": {"r²SCAN+rVV10": -0.02}}, {"quantity": "saddle's energy from the gas, for a part of the step", "definition": "The energy of the saddle less that of the reactants apart. It's negative where the saddle lies below the gas's level.", "eV": {"r²SCAN+rVV10": 0.81, "CCSD(T) on a cluster": null, "HSE06-D3(BJ)": 0.55, "rev-vdW-DF2": 0.85, "RPBE": 1.89, "ωB97M-V": 0.85}, "agreement": "The slab's 4 methods with dispersion agree on the sign, and span 0.30 eV, or 37% of r²SCAN+rVV10's value. RPBE, without dispersion, has the same sign as r²SCAN+rVV10.", "zero_point_term_to_add_eV": {"r²SCAN+rVV10": -0.02}}, {"quantity": "largest rise", "definition": "Each method's own largest rise from one state to a later one, between the reactants and the products, among the states that it calculated. In r²SCAN+rVV10 it's from intermediate 1 to the products apart.", "eV": null, "withheld_because": ["The surface after the step isn't the equation's product, since Mo121–Si95 parted again as it relaxed."]}, {"quantity": "adsorption energy", "definition": "The energy of the path's start less that of the reactants apart. It's negative where the gas binds, before it reacts. Only places near the reacting sites were searched.", "eV": {"r²SCAN+rVV10": -0.26, "CCSD(T) on a cluster": null, "HSE06-D3(BJ)": -0.44, "rev-vdW-DF2": -0.24, "RPBE": 0.14, "ωB97M-V": -0.31}, "agreement": "The slab's 4 methods with dispersion agree on the sign, and span 0.20 eV, or 77% of r²SCAN+rVV10's value. RPBE, without dispersion, has the opposite sign to r²SCAN+rVV10.", "zero_point_term_to_add_eV": {"r²SCAN+rVV10": 0.01}}, {"quantity": "reaction energy", "definition": "The energy of the products apart less that of the reactants apart. It's negative where the step releases energy. The surface after was relaxed from this path's end, and may not be in its lowest form.", "eV": null, "withheld_because": ["The surface after the step isn't the equation's product, since Mo121–Si95 parted again as it relaxed."]}, {"quantity": "reaction energy to the lowest product found", "definition": "The same equation's energy, to the lowest product of a separate search over sites and conformers, which a learned potential proposed and DFT relaxed. No path to that product was calculated. This case's series take this value. Its route or site, before it relaxed: at a SiH bonded to three C, with that group's own hydrogen. In it Si95 is bonded to C83, C80, C79 and Mo121; Mo121 is bonded to O122, O123, Cl124 and Si95. Its total moment in r²SCAN+rVV10 is 0.0 μB, unlike that of the surface after the step.", "eV": {"r²SCAN+rVV10": 1.3, "HSE06-D3(BJ)": 0.84, "rev-vdW-DF2": 1.26, "RPBE": 1.73, "ωB97M-V": 1.09}, "agreement": "The slab's 4 methods with dispersion agree on the sign, and span 0.46 eV, or 35% of r²SCAN+rVV10's value. RPBE, without dispersion, has the same sign as r²SCAN+rVV10."}], "notes": ["Where two minima follow each other on the path, the saddle between them wasn't located. They can differ in conformation or in bonding.", "No rate is given, since the barrier or the vibrations that were calculated don't support one.", "CCSD(T) on a cluster gave no energy for the arriving gas and the surface after the step. Its T₁ diagnostic of 0.025 is too large for one reference to be trusted."], "states": {"about": "All of these are r²SCAN+rVV10's, unless a key names another method. An atom's number is its place in the cell, and a bonded neighbour is any atom within about 1.3 times the sum of the covalent radii, which at a saddle can be a mere contact. Energies count from the surface before the step, with any arriving gas far away. An imaginary wavenumber is from DFT's curvature along a direction that the optimiser's model gave, so its size is a lower limit. Stiff vibrations are the harmonic ones above 1300 cm⁻¹, of the atoms around the reacting bonds alone. Atoms' moments are Hirshfeld's. A slab's gap and edges are those of the whole thin slab at its k-points, surface states and underside included, so they aren't the material's own. Where a molecule has no bound empty level, its LUMO is a state of its box. The dipole is the whole cell's, and is positive where its positive end is on top.", "in_order": [{"state": "the surface before the step", "is": "a minimum", "lengths_Å": {"Si95–H119": 1.49}, "stiff_vibrations_per_cm": [2177], "bonded_neighbours_Å": {"Si95": "H119 1.49, C80 1.88, C79 1.88, C83 1.88", "H119": "Si95 1.49"}, "bader_charges_e": {"Si95": 2.87, "H119": -0.69}, "gap_eV": {"r²SCAN+rVV10": 2.84, "HSE06-D3(BJ)": 3.43}, "band_edges_from_the_vacuum_eV": {"r²SCAN+rVV10": {"highest_filled": -6.14, "lowest_empty": -3.3}, "HSE06-D3(BJ)": {"highest_filled": -6.51, "lowest_empty": -3.08}}, "dipole_e_Å": -1.05}, {"state": "the arriving gas", "is": "a molecule of MoO₂Cl₂", "lengths_Å": {"Mo121–Cl124": 2.25}, "bonded_neighbours_Å": {"Mo121": "O122 1.68, O123 1.68, Cl125 2.25, Cl124 2.25", "Cl124": "Mo121 2.25"}, "bader_charges_e": {"Mo121": 2.46, "Cl124": -0.48}, "homo_lumo_gap_eV": {"r²SCAN+rVV10": 4.18, "HSE06-D3(BJ)": 5.28}}, {"state": "the path's start", "is": "a minimum", "energy_eV": -0.26, "lengths_Å": {"H119–Cl124": 3.25, "Mo121–Si95": 4.54, "Si95–H119": 1.49, "Mo121–Cl124": 2.25}, "stiff_vibrations_per_cm": [2185], "bonded_neighbours_Å": {"Si95": "H119 1.49, C80 1.88, C83 1.88, C79 1.88", "H119": "Si95 1.49", "Mo121": "O122 1.68, O123 1.68, Cl125 2.25, Cl124 2.25", "Cl124": "Mo121 2.25"}, "bader_charges_e": {"Si95": 2.88, "H119": -0.7, "Mo121": 2.46, "Cl124": -0.48, "sum over the atoms from the gas": -0.02}, "gap_eV": {"r²SCAN+rVV10": 1.47, "HSE06-D3(BJ)": 2.1}, "dipole_e_Å": -0.9}, {"state": "the saddle", "is": "a saddle", "energy_eV": 0.81, "lengths_Å": {"H119–Cl124": 2.67, "Mo121–Si95": 3.04, "Si95–H119": 1.7, "Mo121–Cl124": 2.29}, "angles_deg": {"Si95–H119–Cl124": 155, "Mo121–Cl124–H119": 44, "H119–Si95–Mo121": 34, "Cl124–Mo121–Si95": 105}, "imaginary_wavenumber_per_cm": 191, "stiff_vibrations_per_cm": [1565], "bonded_neighbours_Å": {"Si95": "H119 1.70, C83 1.87, C80 1.89, C79 1.90, O123 2.14", "H119": "Si95 1.70, Mo121 1.89", "Mo121": "O122 1.67, O123 1.76, H119 1.89, Cl125 2.27, Cl124 2.29", "Cl124": "Mo121 2.29"}, "bader_charges_e": {"Si95": 2.86, "H119": -0.56, "Mo121": 2.43, "Cl124": -0.5}, "gap_eV": {"r²SCAN+rVV10": 1.36, "HSE06-D3(BJ)": 2.05}, "dipole_e_Å": -1.2, "other_bonds_since_the_reactants": "Si95–O123 formed"}, {"state": "intermediate 1", "is": "a minimum", "energy_eV": -0.76, "lengths_Å": {"H119–Cl124": 2.42, "Mo121–Si95": 3.5, "Si95–H119": 3.41, "Mo121–Cl124": 2.29}, "stiff_vibrations_per_cm": [1986], "bonded_neighbours_Å": {"Si95": "O123 1.66, C80 1.87, C83 1.87, C79 1.87", "H119": "Mo121 1.68", "Mo121": "O122 1.66, O123 1.87, H119 1.68, Cl124 2.29, Cl125 2.29", "Cl124": "Mo121 2.29"}, "bader_charges_e": {"Si95": 3.03, "H119": -0.23, "Mo121": 2.37, "Cl124": -0.47}, "gap_eV": {"r²SCAN+rVV10": 1.37, "HSE06-D3(BJ)": 2.09}, "dipole_e_Å": -1.37, "other_bonds_since_the_reactants": "Si95–O123 and H119–Mo121 formed"}, {"state": "the path's end", "is": "no minimum, but the point to which the atoms were dragged", "energy_eV": 0.62, "lengths_Å": {"H119–Cl124": 1.59, "Mo121–Si95": 3.1, "Si95–H119": 3.31, "Mo121–Cl124": 2.44}, "other_bonds_since_the_reactants": "Si95–O123 and H119–Mo121 formed"}, {"state": "the surface after the step", "is": "a minimum", "lengths_Å": {"Mo121–Si95": 3.39}, "bonded_neighbours_Å": {"Si95": "O123 1.64, C80 1.87, C83 1.88, C79 1.88", "Mo121": "O122 1.66, O123 1.92, Cl125 2.28"}, "bader_charges_e": {"Si95": 3.03, "Mo121": 1.95}, "moments_muB": {"cell": 2.0, "Mo121": 1.77, "Cl125": 0.11}, "gap_eV": {"r²SCAN+rVV10": 1.99, "HSE06-D3(BJ)": 3.18}, "band_edges_from_the_vacuum_eV": {"r²SCAN+rVV10": {"highest_filled": -6.11, "lowest_empty": -4.11}, "HSE06-D3(BJ)": {"highest_filled": -6.96, "lowest_empty": -3.78}}, "dipole_e_Å": -1.38, "other_bonds_since_the_reactants": "Si95–O123 formed"}, {"state": "the leaving gas", "is": "a molecule of HCl", "lengths_Å": {"H119–Cl124": 1.28}, "stiff_vibrations_per_cm": [2969], "bonded_neighbours_Å": {"H119": "Cl124 1.28", "Cl124": "H119 1.28"}, "bader_charges_e": {"H119": 0.29, "Cl124": -0.29}, "homo_lumo_gap_eV": {"r²SCAN+rVV10": 7.77, "HSE06-D3(BJ)": 8.29}}]}, "structures": {"about": "Positions in Å of the reacting groups and the atoms that hold them, with the vacuum along +z. The slab is periodic in its plane, so two bonded atoms may be printed a cell apart. The minima and saddles are r²SCAN+rVV10's.", "the path's start": "C79 4.44 4.61 14.65; C80 4.44 7.69 14.65; C83 7.10 6.15 14.65; Si95 5.33 6.15 15.26; H119 5.33 6.14 16.75; Mo121 5.34 6.58 19.78; O122 3.80 6.71 19.13; O123 6.30 7.73 19.01; Cl124 6.17 4.52 19.44; Cl125 5.26 7.05 21.98", "the saddle": "C79 4.44 4.62 14.64; C80 4.44 7.68 14.72; C83 7.11 6.15 14.71; Si95 5.35 6.14 15.33; H119 5.24 5.26 16.77; Mo121 5.48 6.25 18.37; O122 3.83 6.38 18.62; O123 5.91 7.30 17.03; Cl124 6.20 4.18 19.02; Cl125 6.50 7.27 20.12", "the surface after the step": "C79 4.44 4.62 14.65; C80 4.44 7.68 14.67; C83 7.10 6.15 14.64; Si95 5.33 6.15 15.27; Mo121 6.14 5.23 18.43; O122 5.27 4.12 19.31; O123 5.38 6.13 16.90; Cl125 8.02 6.07 19.42"}, "notes_on_the_results": {"doubts": ["The total spin changes between the path's end and the products apart. The crossing between the spin states wasn't calculated, and may lie higher or slow the step."]}, "run_times": ["search for the step's paths with the learned potential PET-MAD and D3(BJ) (125 atoms): 4,253 s on 16 vCPUs (Intel Xeon).", "first guesses at the step's saddles with the learned potential PET-MAD and D3(BJ) (125 atoms): 280 s on 16 vCPUs (Intel Xeon).", "searches for saddles and their ends with a learned potential, and not DFT, 3 runs (125 atoms): 7 to 209 s each on one shared H100.", "turning groups about their bonds, with no energies: 3 s on 4 vCPUs (AMD EPYC).", "relaxations with a learned potential, and not DFT, 2 runs (123 to 125 atoms): 17 to 21 s each on one shared H100.", "checks of the proposed structures with the learned potential PET-MAD and D3(BJ), 2 runs (125 atoms): 45 to 139 s each on 8 vCPUs (AMD EPYC).", "r²SCAN+rVV10 relaxation in our DFT code, with the learned potential PET-MAD choosing the steps, 9 runs (120 to 125 atoms): 44 to 421 s each on 16 vCPUs (AMD EPYC, Intel Xeon).", "r²SCAN+rVV10 single point in our DFT code, with a search for lower electronic states, 13 runs (120 to 125 atoms): 70 to 499 s each on 16 vCPUs (AMD EPYC).", "r²SCAN+rVV10 relaxation of a molecule in our DFT code, with the learned potential PET-MAD choosing the steps, 2 runs (2 to 5 atoms): 13 to 17 s each on 8 vCPUs (AMD EPYC).", "r²SCAN+rVV10 single point of a molecule in our DFT code, with a search for lower electronic states, 2 runs (2 to 5 atoms): 13 to 25 s each on 8 vCPUs (AMD EPYC).", "r²SCAN+rVV10 search for saddles and their ends in our DFT code, with the learned potential PET-MAD choosing the steps (125 atoms): 2,907 s on 16 vCPUs (Intel Xeon).", "search for the lowest product with the learned potential PET-MAD and D3(BJ) (125 atoms): 273 s on 16 vCPUs (AMD EPYC).", "rev-vdW-DF2 single point in our DFT code, with a search for lower electronic states, 2 runs (120 to 123 atoms): 50 to 67 s each on 16 vCPUs (AMD EPYC).", "RPBE single point in our DFT code, with a search for lower electronic states, 2 runs (120 to 123 atoms): 30 to 31 s each on 16 vCPUs (AMD EPYC, Intel Xeon).", "HSE06-D3(BJ) single point in our DFT code, with a search for lower electronic states, 2 runs (120 to 123 atoms): 11 s each on one H200.", "ωB97M-V single point in our DFT code, with a search for lower electronic states, 2 runs (120 to 123 atoms): 23 to 27 s each on one H200.", "rev-vdW-DF2 single point of a molecule in our DFT code, with a search for lower electronic states, 2 runs (2 to 5 atoms): 18 to 20 s each on 8 vCPUs (AMD EPYC).", "RPBE single point of a molecule in our DFT code, with a search for lower electronic states, 2 runs (2 to 5 atoms): 9 s each on 8 vCPUs (AMD EPYC, Intel Xeon).", "HSE06-D3(BJ) single point of a molecule in our DFT code, with a search for lower electronic states, 2 runs (2 to 5 atoms): 16 to 19 s each on 8 vCPUs (AMD EPYC, Intel Xeon).", "ωB97M-V single point of a molecule in our DFT code, with a search for lower electronic states, 2 runs (2 to 5 atoms): 39 to 45 s each on 8 vCPUs (AMD EPYC).", "rev-vdW-DF2 single points on 4 structures in our DFT code, with a search for lower electronic states (125 atoms): 338 s on 16 vCPUs (AMD EPYC).", "RPBE single points on 4 structures in our DFT code, with a search for lower electronic states (125 atoms): 140 s on 16 vCPUs (AMD EPYC).", "HSE06-D3(BJ) single points on 4 structures in our DFT code, with a search for lower electronic states (125 atoms): 47 s on one H200.", "ωB97M-V single points on 4 structures in our DFT code, with a search for lower electronic states (125 atoms): 124 s on one H200.", "r²SCAN+rVV10 force constants by finite differences in our DFT code, 5 runs (120 to 125 atoms): 172 to 897 s each on 16 vCPUs (AMD EPYC, Intel Xeon).", "r²SCAN+rVV10 force constants by finite differences in our DFT code, 2 runs (2 to 5 atoms): 37 to 70 s each on 8 vCPUs (AMD EPYC).", "single points of a molecule or a capped cluster in HSE06-D3(BJ), ωB97M-V, r²SCAN+rVV10, in a triple-zeta basis, in our DFT code, 6 runs (2 to 19 atoms): 2 to 30 s each on 8 vCPUs (AMD EPYC).", "CCSD(T) of a molecule or a capped cluster in a triple-zeta basis, with MP2 in a quadruple-zeta one, in our DFT code, 2 runs (2 to 14 atoms): 3 to 47 s each on 8 vCPUs (AMD EPYC).", "CCSD(T) of a molecule or a capped cluster in a triple-zeta basis, with MP2 in a quadruple-zeta one, in our DFT code (5 atoms): 16 s on 16 vCPUs (AMD EPYC).", "CCSD(T) of a molecule or a capped cluster in a triple-zeta basis, with MP2 in a quadruple-zeta one, in our DFT code, 3 runs (19 atoms): 46 to 83 s each on 32 vCPUs (AMD EPYC, Intel Xeon)."]}